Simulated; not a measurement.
{"formula": "Na5TaO5", "space_group": "C2/c", "property": "Bader charges", "method": {"name": "r²SCAN, with Bader's analysis of the density", "program": "our DFT code", "known_error": "In our tests on over 100 crystals, our DFT code's and VASP's mean charges of an element differed by 0.01 e in the median, and by about 0.3 e at most, in perchlorates, where our DFT code's match a calculation with all the electrons."}, "notes": ["Sites are numbered by element in the order of the structure's list, and are given only where an element's atoms differ by 0.05 e or more.", "A Bader charge is not an oxidation state: in a salt it's usually smaller, and in an alloy it also counts how the atoms share the space.", "Our own script averages the atoms' charges, and gives any maximum of the density on a bond between two like atoms of a non-metal or metalloid to those atoms.", "The values leave out spin–orbit coupling.", "The remaining notes are on the crystal's structure and ground state.", "In a wide-gap oxide of Ti, V, Nb, Ta, Mo or W, the gap in r²SCAN is typically 0 to 15% below the measured edge of absorption, by our tests."], "structure": {"cell": {"a": 6.264, "b": 10.199, "c": 9.984, "beta": 106.72}, "sites": [["Na", "4e", 0, 0.1699, 0.25], ["Na", "8f", 0.166, 0.3413, 0.0786], ["Na", "8f", 0.1705, 0.1147, 0.5492], ["Ta", "4e", 0, 0.5922, 0.25], ["O", "4e", 0, 0.4067, 0.25], ["O", "8f", 0.1318, 0.3286, 0.6182], ["O", "8f", 0.2033, 0.1068, 0.1047]], "relaxed_in": "r²SCAN", "starting_structure": "a calculated one from the Materials Project"}, "values": {"mean_charges_e": {"Na": 0.86, "Ta": 2.84, "O": -1.43}, "charges_of_unlike_sites_e": {"O1": -1.38, "O2": -1.41, "O3": -1.47}, "mean_basin_volumes_Å3": {"Na": 8.8, "Ta": 11.0, "O": 19.1}}, "ground_state": {"method": "r²SCAN", "program": "our DFT code", "energy_above_hull_meV_per_atom": 0, "magnetic_order": "none"}, "notes_on_the_results": {"notes": ["The remaining notes are on the crystal's structure and ground state.", "An estimate puts this formula's other structure higher. It rests on a stored DFT result in ABINIT's r²SCAN, shifted by a fit to the scale of our DFT code's r²SCAN. Only the shift depends on a structure that a learned potential relaxed."]}, "run_times": {"this_property": ["Our DFT code, r²SCAN single point with Bader charges (22 atoms, 135 k-points): 14 s on 16 vCPUs (AMD EPYC)."]}}